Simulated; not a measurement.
{"formula": "LiV3O8", "space_group": "P2_1/m", "property": "the optical frequencies, with the atoms that move in each", "method": {"name": "lattice dynamics at Γ, starting from the crystal as relaxed in vdW-DF3-opt2", "program": "VASP 6.6.1", "run_in": "vdW-DF3-opt2", "as_run": ["VASP calculated the vibrations at Γ from displacements in vdW-DF3-opt2, for the relaxed crystal."], "in_general": "The harmonic frequencies at the zone centre of the primitive cell are calculated in the ground state's own method and magnetic order, for a metal or an insulator. They leave out the longitudinal shift, anharmonicity and the rest of the zone, so they can't show that a crystal is stable. Against 15 or more crystals' measurements, r²SCAN's and HSE06's highest frequency was typically 2 or 3% off, more if soft. Our DFT code gives the force constants, or VASP the forces on displaced atoms, from which our own scripts take them. The scripts impose the crystal's symmetry and the acoustic sum rule, and find the modes."}, "notes": ["VASP calculated the vibrations at Γ from displacements in vdW-DF3-opt2, for the relaxed crystal."], "caution": "Some of these results are doubtful; see the notes after them.", "values": {"lowest_optical_vibration_at_Γ_in_cm⁻¹": -27, "highest_vibration_at_Γ_without_the_longitudinal_shift_in_cm⁻¹": 1030}, "structure": {"cell": {"a": 6.643, "b": 3.555, "c": 11.736, "beta": 104.4}, "sites": [["Li", "2e", 0.1843, 0.25, 0.1811], ["V", "2e", 0.6975, 0.25, 0.0389], ["V", "2e", 0.7294, 0.25, 0.3069], ["V", "2e", 0.8673, 0.25, 0.5803], ["O", "2e", 0.0531, 0.25, 0.4296], ["O", "2e", 0.1814, 0.25, 0.6755], ["O", "2e", 0.3926, 0.25, 0.9578], ["O", "2e", 0.5015, 0.25, 0.2183], ["O", "2e", 0.6646, 0.25, 0.4505], ["O", "2e", 0.7605, 0.25, 0.6894], ["O", "2e", 0.8258, 0.25, 0.9381], ["O", "2e", 0.8771, 0.25, 0.1743]], "relaxed_in": "vdW-DF3-opt2", "starting_structure": "a calculated one from the Materials Project"}, "notes_on_the_results": {"notes": ["Optical vibrations at Γ in cm⁻¹, each with the element that has the largest share of its kinetic energy: 27i (92% Li), 25i (93% Li), 60 (75% V), 73 (56% O), 75 (71% V), 83 (51% V), 98 (69% V), 119 (63% V), 140 (74% V), 144 (49% O), 151 (52% V), 171 (65% V), 188 (41% Li), 189 (65% Li), 191 (39% Li), 206 (85% O), 212 (52% O), 213 (61% O), 218 (57% O), 228 (69% O), 235 (85% O), 235 (77% O), 237 (98% O), 240 (72% O), 253 (80% O), 254 (66% O), 258 (80% O), 264 (88% O), 266 (68% O), 274 (71% O), 277 (79% O), 279 (79% O), 303 (83% O), 308 (92% O), 308 (93% O), 308 (71% O), 312 (91% O), 316 (75% O), 334 (57% O), 370 (49% O), 371 (71% O), 384 (56% O), 397 (58% Li), 439 (82% O), 452 (87% O), 459 (94% O), 467 (89% O), 470 (88% O), 495 (85% O), 504 (95% O), 509 (84% O), 519 (84% O), 530 (98% O), 555 (77% O), 580 (69% O), 614 (66% O), 619 (98% O), 655 (98% O), 704 (87% O), 710 (81% O), 724 (97% O), 788 (75% O), 806 (82% O), 952 (75% O), 965 (76% O), 978 (75% O), 985 (75% O), 1018 (74% O), 1030 (74% O). In a polar crystal these are the transverse frequencies.", "The lowest frequency is too near zero to tell whether the crystal would distort, since for such a vibration a real one under 47 cm⁻¹ can't be told from an imaginary one.", "With an imaginary vibration, no element's frequency in step with its copies is given, nor the root mean square of all."], "on_the_method": {"caveats": ["The lowest frequency is too near zero to tell whether the crystal would distort, since for such a vibration a real one under 47 cm⁻¹ can't be told from an imaginary one."]}}, "run_times": {"this_calculation": ["VASP, vdW-DF3-opt2 forces in one displaced cell for Γ phonons, 48 runs (24 atoms, 60 k-points): 4.1 to 14 min each on 16 vCPUs, summing to 6.3 h."]}}